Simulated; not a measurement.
{"formula": "CaPtSi", "space_group": "P2_13", "property": "vacancy", "of": {"defect": "Ca vacancy", "charge": 0}, "method": {"name": "r²SCAN supercell, relaxed in a fixed cell", "program": "dft", "known_error": "In 25 pure metals the vacancy's energy was 0.3 eV from the measured one on average and up to 1.1 eV off; no alloy or metallic compound was checked, and of magnetic compounds only two oxides, whose O vacancies were 0.3 and 0.9 eV too high."}, "notes": ["It is in a supercell of 48 atoms that repeats every 11.0 Å.", "In the compound the chemical potential of Ca is at most its element's, and wherever it is lower, the vacancy costs less by as much.", "The values leave out spin–orbit coupling."], "caution": "Some of these results are doubtful; see the notes after them.", "structure": {"cell": {"a": 6.345}, "sites": [["Ca", "4a", 0.124, 0.124, 0.124], ["Pt", "4a", 0.8295, 0.8295, 0.8295], ["Si", "4a", 0.4172, 0.4172, 0.4172]], "relaxed_in": "r²SCAN", "starting_structure": "a calculated one from the Materials Project"}, "values": {"formation_energy_with_its_atom_put_in_its_element_eV": 3.42, "the_same_with_no_atom_moved_eV": 3.59, "element_as": "fcc Ca (space group Fm-3m)", "change_of_net_moment_muB": 0.0}, "ground_state": {"method": "r²SCAN", "program": "dft", "energy_above_hull_meV_per_atom": 0, "magnetic_order": "none"}, "notes_on_the_results": {"notes": ["The energy with no atom moved is rough, since it adds the gain by relaxing as found on the relaxation's coarser k-points.", "Relaxing moves the nearest atoms: 7 Pt by 0.04 Å outwards on average; 7 Si by up to 0.11 Å inwards.", "The final run's finer k-points raised the vacancy's energy by 0.17 eV, which is included. A learned potential (PET-OMat) gave DFT its first guess, and found no other low minimum by pushing the atoms around this vacancy.", "The remaining notes are on the crystal's structure and ground state.", "Only estimates put some other structures of this formula higher, so one may still be lower. They rest partly on a stored DFT result in the DFT code's r²SCAN+rVV10, shifted by a fit to the scale of the DFT code's r²SCAN, and partly on a structure that a learned potential relaxed, and DFT didn't."]}, "run_times": {"this_property": ["The learned potential PET-OMat, relaxations of a supercell with a vacancy (47 atoms, 1 defect position): 24 s on 16 vCPUs (Intel Xeon).", "r²SCAN relaxation in a fixed cell, 2 runs (3×3×3 k-mesh, 4 steps): 37 s (48 atoms) and 43 s (47 atoms) on 16 vCPUs (AMD EPYC).", "r²SCAN single point, 5 runs: from 13 s (12 atoms, 864 k-points) to 1.8 min (47 atoms, 6×6×6 k-mesh) on 16 vCPUs (AMD EPYC), summing to 3.8 min.", "r²SCAN single point (12 atoms, 108 k-points): 11 s on 4 vCPUs (AMD EPYC).", "Together these used 89 vCPU-minutes.", "Its runs, timed or not, include those on the perfect crystal, but not any shared ones behind its element's energy."]}}